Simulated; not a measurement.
{"formula": "CsTl2MnCl5", "space_group": "I4/mcm", "property": "lattice thermal conductivity", "of": {"temperature_K": 300}, "method": {"name": "the phonons' Boltzmann equation with three-phonon, four-phonon and isotope scattering but none by spins, and wave-like tunnelling between branches, on forces from r²SCAN+U+rVV10", "program": "The DFT code, phono3py 4.13 and FourPhonon 1.3, with our own scripts for the force constants", "known_error": "In our tests near 300 K, some in PBEsol, crystals that were too anharmonic for this method or had imaginary modes came out at 0.3 to 4 times the measured value."}, "notes": ["The crystal is taken as perfectly ordered, and any mixing of its elements on one kind of site, as in a solid solution, would usually lower the conductivity, and greatly if their masses differ widely.", "The forces are those of the antiferromagnetic state that was calculated, at 0 K. Heat that the spins carry is left out, and so is their scattering of phonons. That scattering would lower the lattice's part, above all where the spins are disordered. In our test at 300 K, MnF₂, MnO and MnTe, and NiO and Fe₂O₃ with a U, came out at 0.7 to 1.4 times their measured conductivities, but Cr₂O₃ at 3.4 times.", "Wavevectors q are in the reciprocal axes of the conventional cell.", "The vibrations are calculated without spin–orbit coupling, which can shift them with such heavy atoms.", "The remaining notes are on the crystal's structure and ground state.", "In our tests on five chlorides and bromides, the gap in r²SCAN with a U was up to 1.5 eV too narrow.", "With spin–orbit coupling a gap in r²SCAN+U+rVV10 is usually too narrow, so it needn't be nearer the real one than the gap without.", "r²SCAN+U+rVV10 can choose the wrong magnetic order, or give one to a crystal that really has none."], "caution": "Some of these results are doubtful; see the notes after them.", "values": {"conductivity_W_per_m_K": null}, "structure": {"cell": {"a": 8.507, "c": 14.667}, "sites": [["Cs", "4a", 0, 0, 0.25], ["Tl", "8h", 0.1601, 0.6601, 0], ["Mn", "4b", 0, 0.5, 0.25], ["Cl", "4c", 0, 0, 0], ["Cl", "16l", 0.1526, 0.6526, 0.3508]], "relaxed_in": "r²SCAN+U+rVV10 (U = 1.7 eV on Mn)", "starting_structure": "a calculated one from the Alexandria database"}, "ground_state": {"method": "r²SCAN+U+rVV10", "program": "dft", "energy_above_hull_meV_per_atom": 27, "magnetic_order": "antiferromagnetic"}, "notes_on_the_results": {"notes": ["The conductivity isn't settled, since at 300 K the calculated widths of its phonons are on average 18.2% of their frequencies, counting none as over 100%, and we trust this perturbation theory only up to 8%. Without four-phonon scattering, whose calculated rates are unsure once they are so high, the mean width would be 9.3%. The fitted force constants give no imaginary phonon.", "The solution itself came to 0.27 W/(m K), as a mean over directions. That and the figures below may be far off, and count as no values. In our tests, crystals that were too anharmonic mostly came out at 0.4 to 0.9 times their measured conductivities, but CuI at 4 times. The force constants were fitted to the forces in 66 randomly displaced supercells, with Born charges found by perturbation theory with PBEsol+U, on the crystal as relaxed in that, with a U of 3.9 eV on Mn.", "By direction, the solution came to 0.28 W/(m K) in the plane of a and b, and 0.25 along c.", "The heat capacity is 1.36 MJ/(m³ K). In displacements as large as classical thermal motion's, the cubic forces are 29% of the harmonic ones. The strongest bonds set that figure, which says little of a loosely held atom. Over all the modes, most of which carry little heat, the phonons' widths are on average 18.2% of their frequencies, and would be 9.3% without four-phonon scattering. Four-phonon collisions make 34% of the scattering of those that carry the heat.", "Half of the heat is carried by phonons below 22 cm⁻¹, and nine tenths below 104, in a spectrum that reaches 328 and whose widest gap runs from 147 to 267. Half is carried by free paths of over 3.2 nm, in modes that hold 0.45% of the heat capacity. Half is carried by phonons that are faster than 1.2 km/s, and half by those that live longer than 2.5 ps. These medians follow whichever modes still carry the heat, so more scattering can raise them.", "By frequency, in steps of 50 cm⁻¹ from zero, the shares of the heat are 74, 15, 5, 0, 0 and 2%, with 4% above 300. By branch, counted from the lowest at each wavevector, the first 6 carry 16, 19, 11, 18, 1 and 1%, and the other 48 together 35%.", "These are the 8 modes with the largest shares of the heat on this mesh of 490 wavevectors, each with its number of equivalent wavevectors, its frequency, speed and lifetime, and their joint share: branch 4 at q = (1/7, 0, 1/5), ×8, 19 cm⁻¹, 2.4 km/s, 7.4 ps, 7.3%; branch 2 at q = (1/7, 0, 0), ×4, 9 cm⁻¹, 1.6 km/s, 24 ps, 6.6%; branch 1 at q = (1/7, 0, 1/5), ×8, 9 cm⁻¹, 1.2 km/s, 14 ps, 3.6%; branch 4 at q = (1/7, 1/7, 1/5), ×8, 24 cm⁻¹, 2.2 km/s, 4.5 ps, 3.5%; branch 1 at q = (1/7, 0, 0), ×4, 8 cm⁻¹, 1.3 km/s, 19 ps, 3.5%; branch 2 at q = (0, 0, 1/5), ×2, 7 cm⁻¹, 1.6 km/s, 34 ps, 3.2%; branch 1 at q = (0, 0, 1/5), ×2, 7 cm⁻¹, 1.6 km/s, 34 ps, 3.2%; branch 2 at q = (1/7, 0, 1/5), ×8, 10 cm⁻¹, 1.4 km/s, 8.6 ps, 2.7%. The modes nearest Γ also stand for the longer waves that the mesh misses, so their shares, and those of the lowest frequencies, depend on the mesh. The four-phonon rates are sampled at random, so the lifetime and share of a mode that is scattered mostly that way can be far off.", "It would be 35% higher without four-phonon scattering, the same with one isotope of each element, and the same by relaxation times. Tunnelling between modes gives 57% of it, or 0.16 W/(m K), which is left out of the shares of the heat above. Our own correction for the longest sound waves, which phono3py's mesh samples poorly, gives 7% of the conductivity. In grains of 100 nm, whose walls scatter every phonon, it is 0.26 W/(m K), or 96% as much. That includes 0.16 W/(m K) of tunnelling, which was calculated again with the walls' scattering added to the modes' widths. Of the heat in those grains, tunnelling aside, half is carried below 24 cm⁻¹ and nine tenths below 113, and the lowest three branches carry 42%. With tunnelling, the conductivity within such a grain is 0.27 W/(m K) along a, 0.27 along b and 0.24 along c. Tunnelling isn't calculated again for the mean values without four-phonon scattering and with one isotope of each element, but is held at 0.16 W/(m K).", "By the fitted force constants, the lowest optical mode at Γ is 17 cm⁻¹, moving the atoms mostly perpendicular to c, with 100% of its kinetic energy on Tl; and the lowest mode of the waves that double the cell, at the zone-boundary point q = (0, 0, 1), is 16 cm⁻¹, moving the atoms mostly perpendicular to c, with 100% of its kinetic energy on Tl. Under 40 cm⁻¹ the fit can be off by tens of cm⁻¹, and can hide a weak instability. A mode can be low because its atoms are heavy, so these shares needn't show which atom is held most loosely.", "At 300 K its phonons are strongly damped. Heat then also shifts their frequencies, which is left out, and can change the value by a third or more.", "A separate calculation of its harmonic spectrum, by frozen waves, found no imaginary mode at its own wavevectors."]}, "run_times": {"this_property": ["Drawing of randomly displaced supercells: 1 s on 4 vCPUs (Intel Xeon).", "r²SCAN+U+rVV10 single point, 70 runs (spin-polarised): from 11 s to 96 s (both of those: 54 atoms, 4 k-points) on 16 vCPUs, summing to 42 min.", "PBEsol+U single point (18 atoms, 16 k-points, spin-polarised): 13 s on 4 vCPUs (Intel Xeon).", "PBEsol+U relaxation (18 atoms, 16 k-points, spin-polarised, 5 steps): 39 s on 4 vCPUs (Intel Xeon).", "PBEsol+U relaxation (18 atoms, 75 k-points, spin-polarised, 2 steps): 7 s on 16 vCPUs (AMD EPYC).", "PBEsol+U single point with band energies, 2 runs (18 atoms, 75 k-points, spin-polarised): 14 s (bands at 38 k-points) and 21 s (bands at 11 k-points) on 16 vCPUs.", "PBEsol+U single point with band energies (18 atoms, 75 k-points, bands at 6 k-points, spin-polarised): 49 s on 4 vCPUs (Intel Xeon).", "PBEsol+U DFPT permittivity and Born charges with their ground state (18 atoms, 16 k-points, 4×4×4 k-mesh for the density and further k-points of its own for the field's response, spin-polarised): 87 s on 16 vCPUs (Intel Xeon).", "phono3py and FourPhonon, phonon Boltzmann transport with three-phonon scattering and randomly sampled four-phonon processes, after a fit of force constants to given forces (18 atoms, 490 three-phonon q-points): 3.4 min on 16 vCPUs (Intel Xeon).", "Together these used 13 vCPU-hours."]}}